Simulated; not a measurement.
{"formula": "La2SnCl2", "space_group": "P-3m1", "property": "electric field gradients and quadrupole couplings", "method": {"name": "r²SCAN+rVV10", "program": "dft", "known_error": "In our tests on 74 crystals, 83 quadrupole couplings of various elements lay typically 10% from the measured ones, and within 25% four times in five, though small ones can be far off."}, "notes": ["The gradients are for atoms at rest. Vzz is the tensor's principal value of largest size. A coupling is the size of eQVzz/h, for the isotope's tabulated quadrupole moment Q (Stone, IAEA, INDC(NDS)-0833, 2021).", "Spin–orbit coupling is left out, which can move the gradients at and beside Sn. In our tests it moved some heavy elements' by next to nothing, and Bi's in Bi₂Se₃ by over half."], "caution": "The crystal's structure or ground state is in some doubt; see the notes after the results.", "structure": {"cell": {"a": 4.678, "c": 8.047}, "sites": [["La", "2d", "1/3", "2/3", 0.2236], ["Sn", "1a", 0, 0, 0], ["Cl", "2d", "1/3", "2/3", 0.6177]], "relaxed_in": "r²SCAN+rVV10", "starting_structure": "a calculated one from the Alexandria database"}, "values": {"sites": {"La": {"Vzz_1e21_V_per_m2": 1.52, "asymmetry": 0.0, "isotope": "139La", "quadrupole_coupling_size_MHz": 7.57, "highest_NQR_line_MHz": 1.62}, "Sn": {"Vzz_1e21_V_per_m2": -1.37, "asymmetry": 0.0}, "Cl": {"Vzz_1e21_V_per_m2": -0.34, "asymmetry": 0.0, "Vzz_axis": "along c (towards a neighbouring La)", "isotope": "35Cl", "quadrupole_coupling_size_MHz": 0.668, "highest_NQR_line_MHz": 0.334}}}, "ground_state": {"method": "r²SCAN+rVV10", "program": "dft", "energy_above_hull_meV_per_atom": 24, "magnetic_order": "none"}, "notes_on_the_results": {"notes": ["By Löwdin's projections, Cl's p orbital along the axis of Vzz holds 1.81 electrons, and the two across it 1.81 each on average. These counts move charge from anions to cations, so they compare only between sites with like neighbours, and to about 0.03 electron. In our tests an imbalance of under 0.2 electron followed the gradient poorly.", "The remaining notes are on the crystal's structure and ground state.", "At its size, the gap in r²SCAN+rVV10 is typically 20 to 40% too narrow, by our tests, and can be under half the real one."]}, "run_times": {"this_property": ["r²SCAN+rVV10 single point with electric field gradients (5 atoms, 288 k-points): 15 s on 4 vCPUs (Intel Xeon).", "r²SCAN+rVV10 single point (5 atoms, 288 k-points): 17 s on 4 vCPUs (Intel Xeon).", "Together these used 2.1 vCPU-minutes."]}}